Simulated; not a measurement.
{"formula": "Ba2PdO3", "space_group": "Immm", "property": "shifts of the vibrations at Γ with pressure", "method": {"name": "harmonic modes at Γ, from force constants by perturbation theory in r²SCAN, in cells with 1% less and more volume, with the shape and atoms relaxed", "program": "The DFT code, with our own scripts for the modes and their slopes", "known_error": "In our tests on 14 insulators without moments, half of 62 measured slopes, all under 10 cm⁻¹ per GPa, were met within 0.4, and nine in ten within 1.1."}, "notes": ["A Grüneisen parameter is −d ln ν/d ln V, and a slope is that times the frequency over the bulk modulus, both at zero pressure and 0 K.", "Under 50 cm⁻¹ neither a Grüneisen parameter nor a slope counts as a value, since a small error in the forces can change them much.", "In our tests, two codes' Grüneisen parameters differed by up to 0.15 for lines above 170 cm⁻¹, and mostly by up to 0.4 for those from 90 to 150, and none under 90 was compared. For a line near 90 cm⁻¹ that pressure softens fast, they were −5.9 and −4.4.", "Polar modes are taken at their transverse frequencies.", "Wavevectors q are in the reciprocal axes of the conventional cell."], "caution": "Some of these results are doubtful; see the notes after them.", "values": {"highest_mode_slope_cm-1_per_GPa": 11.4, "highest_mode_gruneisen_parameter": 2.15, "least_gruneisen_parameter_of_modes_from_50_cm-1": 1.01, "modes": [{"frequency_cm-1": 9, "symmetry": "B3u", "allowed_in": "infrared", "gruneisen_parameter": null, "slope_cm-1_per_GPa": null, "kinetic_energy_and_motion": "Pd 46%, O 40%"}, {"frequency_cm-1": 88, "symmetry": "B3g", "allowed_in": "Raman", "gruneisen_parameter": 1.3, "slope_cm-1_per_GPa": 1.2, "kinetic_energy_and_motion": "Ba 99%"}, {"frequency_cm-1": 90, "symmetry": "B2g", "allowed_in": "Raman", "gruneisen_parameter": 1.4, "slope_cm-1_per_GPa": 1.3, "kinetic_energy_and_motion": "Ba 96%"}, {"frequency_cm-1": 120, "symmetry": "B2u", "allowed_in": "infrared", "gruneisen_parameter": 1.8, "slope_cm-1_per_GPa": 2.3, "kinetic_energy_and_motion": "Pd 51%, Ba 35%"}, {"frequency_cm-1": 146, "symmetry": "B1u", "allowed_in": "infrared", "gruneisen_parameter": 2.0, "slope_cm-1_per_GPa": 3.1, "kinetic_energy_and_motion": "Pd 55%, Ba 34%"}, {"frequency_cm-1": 153, "symmetry": "Ag", "allowed_in": "Raman", "gruneisen_parameter": 1.5, "slope_cm-1_per_GPa": 2.5, "kinetic_energy_and_motion": "Ba 100%"}, {"frequency_cm-1": 168, "symmetry": "B2g", "allowed_in": "Raman", "gruneisen_parameter": 2.8, "slope_cm-1_per_GPa": 5.0, "kinetic_energy_and_motion": "O 96%"}, {"frequency_cm-1": 169, "symmetry": "B3u", "allowed_in": "infrared", "gruneisen_parameter": 3.6, "slope_cm-1_per_GPa": 6.4, "kinetic_energy_and_motion": "O 63%, Ba 21%, Pd 17%"}, {"frequency_cm-1": 221, "symmetry": "B1u", "allowed_in": "infrared", "gruneisen_parameter": 2.1, "slope_cm-1_per_GPa": 4.9, "kinetic_energy_and_motion": "O 94%"}, {"frequency_cm-1": 245, "symmetry": "B3u", "allowed_in": "infrared", "gruneisen_parameter": 1.44, "slope_cm-1_per_GPa": 3.7, "kinetic_energy_and_motion": "O 86%"}, {"frequency_cm-1": 254, "symmetry": "B3g", "allowed_in": "Raman", "gruneisen_parameter": 1.6, "slope_cm-1_per_GPa": 4.3, "kinetic_energy_and_motion": "O 99%"}, {"frequency_cm-1": 312, "symmetry": "B2u", "allowed_in": "infrared", "gruneisen_parameter": 1.1, "slope_cm-1_per_GPa": 3.6, "kinetic_energy_and_motion": "O 90%"}, {"frequency_cm-1": 422, "symmetry": "B1u", "allowed_in": "infrared", "gruneisen_parameter": 1.56, "slope_cm-1_per_GPa": 7.0, "kinetic_energy_and_motion": "O 84%, Pd 16%; stretches Pd–O"}, {"frequency_cm-1": 492, "symmetry": "Ag", "allowed_in": "Raman", "gruneisen_parameter": 1.01, "slope_cm-1_per_GPa": 5.2, "kinetic_energy_and_motion": "O 100%; stretches Pd–O"}, {"frequency_cm-1": 504, "symmetry": "B2u", "allowed_in": "infrared", "gruneisen_parameter": 2.15, "slope_cm-1_per_GPa": 11.4, "kinetic_energy_and_motion": "O 85%; stretches Pd–O"}], "bulk_modulus_GPa": 95, "percent_change_of_axes_for_1_percent_of_volume": {"a": 0.47, "b": 0.24, "c": 0.28}}, "structure": {"cell": {"a": 3.847, "b": 4.102, "c": 13.313}, "sites": [["Ba", "4i", 0, 0, 0.3546], ["Pd", "2a", 0, 0, 0], ["O", "2d", 0.5, 0, 0.5], ["O", "4i", 0, 0, 0.1546]], "relaxed_in": "r²SCAN", "starting_structure": "a measured one from the Crystallography Open Database"}, "ground_state": {"method": "r²SCAN", "program": "dft", "energy_above_hull_meV_per_atom": 0, "magnetic_order": "none"}, "notes_on_the_results": {"notes": ["The line at 9 cm⁻¹ would turn imaginary within the range of volume, so its slope holds only close to the relaxed crystal.", "The lowest frequency is too near zero to tell whether the crystal would distort, since for such a vibration a real one under 20 cm⁻¹ can't be told from an imaginary one.", "Its harmonic spectrum, by frozen waves, has a mode of 24i cm⁻¹ at q = (0, 1/2, 0), so the crystal may distort at 0 K, and all of this is for the undistorted structure.", "The remaining notes are on the crystal's structure and ground state.", "In r²SCAN, a gap as narrow as this crystal's is often half the real one, or less."]}, "run_times": {"this_property": ["r²SCAN relaxation in a fixed cell, 6 runs (6 atoms, 392 k-points): from 9 s (1 step) to 17 s (4 steps) on 4 vCPUs (AMD EPYC), summing to 74 s.", "r²SCAN DFPT Γ-point phonons with their ground state, 4 runs (6 atoms): from 16 s (240 k-points) to 36 s (972 k-points) on 16 vCPUs (AMD EPYC), summing to 2.0 min.", "Together these used 37 vCPU-minutes."]}}